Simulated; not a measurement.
{"formula": "TiCuSn", "space_group": "P6_3/mmc", "property": "Mössbauer parameters", "of": {"nucleus": "119Sn"}, "method": {"name": "r²SCAN", "program": "dft", "known_error": "In our tests its isomer shifts missed 27 measured ones by 0.12 mm/s on average, and its splittings were typically a quarter off, and too large for tin(II)."}, "notes": ["The parameters are for atoms at rest. Velocities are for the γ ray of 23.87 keV. The splitting has the sign of eQVzz, for the excited level's tabulated quadrupole moment Q of −132 mb (Stone, IAEA, INDC(NDS)-0833, 2021).", "The hyperfine field rests on the calculated magnetic order, leaves out its orbital and dipolar parts, and isn't given as a value. At Sb in Pd₂MnSb it was 15% too large (Phys. Rev. C 13, OSTI 7362589).", "The isomer shift is against CaSnO₃ or SnO₂, from the density at the nucleus by a straight line that is fitted to the measured shifts of 27 sites. How well it ranks similar crystals hasn't been tested.", "Spin–orbit coupling is left out, which can move the gradients at and beside Sn. In our tests it moved some heavy elements' by next to nothing, and Bi's in Bi₂Se₃ by over half.", "The gradients are those of the magnetic state, whose order, uneven filling of the orbitals or slight distortion can give a site a gradient or an asymmetry that the structure's symmetry forbids."], "caution": "The crystal's structure or ground state is in some doubt; see the notes after the results.", "structure": {"cell": {"a": 4.397, "c": 5.96}, "sites": [["Ti", "2a", 0, 0, 0], ["Cu", "2c", "1/3", "2/3", 0.25], ["Sn", "2d", "1/3", "2/3", 0.75]], "relaxed_in": "r²SCAN", "starting_structure": "a calculated one from the Open Quantum Materials Database"}, "values": {"sites": {"Sn": {"isomer_shift_mm_per_s": 1.54, "quadrupole_splitting_mm_per_s": -0.88, "Vzz_1e21_V_per_m2": 10.7, "asymmetry": 0.01, "Vzz_axis": "along c", "contact_hyperfine_field_T": null}}}, "ground_state": {"method": "r²SCAN", "program": "dft", "energy_above_hull_meV_per_atom": 12, "magnetic_order": "antiferromagnetic", "kind_of_order_is_decided_in_this_method": false}, "notes_on_the_results": {"notes": ["At Sn the calculation gives a contact hyperfine field of zero.", "By Löwdin's projections, Sn's valence shell holds 1.42 s and 3.42 p electrons, of which the p orbital along the axis of Vzz holds 1.10 electrons, and the two across it 1.16 each on average. These counts move charge from anions to cations, so they compare only between sites with like neighbours, and to about 0.03 electron. In our tests an imbalance of under 0.2 electron followed the gradient poorly. In a few test crystals an s electron was worth about +3.6 mm/s of shift, and a p electron −0.4.", "The remaining notes are on the crystal's structure and ground state.", "The crystal's relaxation began in space group Pnma with 12 atoms in the primitive cell, and ended within 0.03 Å of the higher symmetry of space group P6_3/mmc.", "The magnetic order is undecided, since the lowest states are too close to rank with confidence. Only some starts reach its moments, and DFT often gives such a metal moments that the real one lacks, so this one's may not be real."]}, "run_times": {"this_property": ["r²SCAN single point with electric field gradients, 2 runs (12 atoms, spin-polarised): 23 s (450 k-points) and 44 s (960 k-points) on 16 vCPUs (AMD EPYC).", "r²SCAN single point (12 atoms, 450 k-points, spin-polarised): 32 s on 16 vCPUs (AMD EPYC).", "Together these used 26 vCPU-minutes."]}}